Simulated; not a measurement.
{"formula": "Ag2V3TeS6", "space_group": "Pm", "property": "vacancy", "of": {"defect": "S vacancy", "site": ["S", "2c", 0.6728, 0.3282, 0.3515], "ends_as": "Te on S's site beside a vacancy of Te", "charge": 0}, "method": {"name": "r²SCAN supercell, relaxed in a fixed cell", "program": "dft", "known_error": "In 25 pure metals the vacancy's energy was 0.3 eV from the measured one on average and up to 1.1 eV off; no alloy or metallic compound was checked, and of magnetic compounds only two oxides, whose O vacancies were 0.3 and 0.9 eV too high."}, "notes": ["It is in an antiferromagnetic supercell of 48 atoms that repeats every 9.8 Å.", "In the compound the chemical potential of S is at most its element's, and wherever it is lower, the vacancy costs less by as much.", "An element's sites are numbered in the order in which the structure lists them.", "The values leave out spin–orbit coupling.", "The remaining notes are on the crystal's structure and ground state.", "The crystal's structure is within 0.1 Å of space group Amm2."], "caution": "The crystal's structure or ground state is in some doubt; see the notes after the results.", "structure": {"cell": {"a": 5.583, "b": 8.03, "c": 5.586, "beta": 119.97}, "sites": [["Ag", "1a", 0, 0, 0], ["Ag", "1a", 0.3302, 0, 0.6595], ["V", "1b", 0.0125, 0.5, 0.3503], ["V", "1b", 0.3318, 0.5, 0.0039], ["V", "1b", 0.677, 0.5, 0.6962], ["Te", "1a", 0.6735, 0, 0.351], ["S", "2c", 0.0071, 0.3175, 0.0165], ["S", "2c", 0.3413, 0.317, 0.6826], ["S", "2c", 0.6728, 0.3282, 0.3515]], "relaxed_in": "r²SCAN", "starting_structure": "a measured one from the Crystallography Open Database"}, "values": {"formation_energy_with_its_atom_put_in_its_element_eV": 1.81, "the_same_with_no_atom_moved_eV": 2.87, "element_as": "orthorhombic S₈ (space group Fddd)", "change_of_net_moment_muB": 0.2}, "ground_state": {"method": "r²SCAN", "program": "dft", "energy_above_hull_meV_per_atom": 0, "magnetic_order": "antiferromagnetic"}, "notes_on_the_results": {"notes": ["Of the sites that DFT relaxed, the cheapest is S3.", "Relaxing moves the nearest atoms: 3 V by under 0.01 Å; 1 Te by 2.09 Å inwards; 1 S by 0.12 Å inwards. One Te atom moves into the empty site and leaves its own, so the defect is an antisite beside a vacancy of Te. The distances that shorten by 0.4 Å or more, to under 3.6 Å, are 3 Te–V from 4.45 to 2.70 Å, 1 S–Te from 5.39 to 3.18 Å and 6 S–Te from 4.11 to 3.29 Å.", "One Te lies 6.2 Å away, about as far as the supercell reaches, yet its bond to one Ag, which is 4.2 Å from the defect, goes from 3.14 to 3.02 Å. So the distortion may be that of the defect and its copies together, and a lone one's may differ. A learned potential (PET-OMat) gave DFT its first guess. It also pushed the atoms around this vacancy to look for other minima, and the lowest that it reached in that way led DFT to the form that counts. Such a search can miss a still lower one. Also relaxed: S3 from the undistorted crystal, 0.65 eV higher (its largest move is S's 0.47 Å). That comparison is only on the relaxation's coarser k-points. Further sites were relaxed only with that potential, which can't rule out S1 and S2.", "The remaining notes are on the crystal's structure and ground state.", "The crystal's relaxation began in space group P-62m with 12 atoms in the primitive cell, and didn't keep that symmetry.", "DFT often gives a metal weak moments that the real one lacks, so this one's may not be real.", "Against the structure on which the magnetic orders were first compared, the lowest one's relaxation strains the crystal by up to 1.1% and shifts atoms by up to 0.10 Å.", "The ground state's bands, in r²SCAN, touch or overlap only slightly, and that functional can close a real gap."]}, "run_times": {"this_property": ["The learned potential PET-OMat, relaxations of a supercell with a vacancy (47 atoms, 3 defect positions): 69 s on 16 vCPUs (AMD EPYC).", "r²SCAN relaxation in a fixed cell, 3 runs (3×3×3 k-mesh, spin-polarised): from 2.9 min (47 atoms, 7 steps) to 11 min (48 atoms, 13 steps) on 16 vCPUs (AMD EPYC), summing to 21 min.", "r²SCAN single point, 5 runs (spin-polarised): from 25 s (24 atoms, 54 k-points) to 11 min (47 atoms, 189 k-points) on 16 vCPUs (AMD EPYC), summing to 23 min.", "Together these used 12 vCPU-hours.", "Its runs, timed or not, include those on the perfect crystal, but not any shared ones behind its element's energy."]}}